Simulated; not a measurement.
{"property": "binding of a point defect to a dislocation", "host": "AlP", "host_structure": "zinc-blende", "dislocation": "30° Shockley partial", "burgers_vector": "1/6⟨112⟩, 2.24 Å long", "line": "⟨110⟩", "glide_plane": "{111}", "core": "Al core", "form": "glide set, with its core atoms paired along the line", "defect": "interstitial H", "series": ["Interstitials at the 30° Shockley partial (Al core) in AlP, by defect", "Interstitial H at the dislocations of AlP, by dislocation"], "definition": "The defect's energy in the perfect crystal less that at its best place found at the core, each over the same cell without it, so that a positive value means attraction. The defect is defined by the atoms added and removed, and may take any shape. The main value has the Fermi level 55% of the way up each method's own gap, which is about as near to the middle as the clean cores stay neutral in HSE06, and on each side the charge that HSE06 makes stable there, among those found. The cores' own bands keep their filling.", "cell": "A periodic cell of 576 atoms, 15.5 Å long along the line, has two straight dislocations of opposite sign, joined by a ribbon of intrinsic stacking fault. Each lies 19 Å from the nearest other, and the cell was strained to cancel its mean stress, except along the line. The two cores are chemically unlike, and can carry opposite charges, which shifts each one's electrostatic potential. One dislocation takes the defect.", "method": "Plane-wave PAW DFT in our DFT code, at 0 K, with no vibrations or spin–orbit coupling. Every run has a cutoff of 330 eV (the middle of its fade, and below the program's default for many elements) and Gaussian smearing of 0.01 eV. r²SCAN relaxed the structures, at its own lattice. The values in HSE06 and a dielectric-dependent r²SCAN hybrid (13.6% exact exchange, which is 1/ε∞ in r²SCAN) are single points on those. Each supercell's energy follows our DFT code's search for lower electronic states, magnetic ones included. The reference is a perfect supercell of 576 atoms with the same length along the line. Forces are under 0.02 eV/Å, at the k-point (¼, ¼, ¼). Charged cells have Kumagai and Oba's correction, with r²SCAN's static permittivity (a mean of 9.5), and the two cells are aligned by the potential at the atoms farthest from the cores. A charge counts only where our own test finds its carriers bound to the defect, and not spread through the cell or along a core. A carrier that only a hybrid's own relaxation would trap is missed.", "search": "At the core the learned potential PET-MAD made 96 relaxations, from unlike hollows and other places and from random leaps. At each charge of the main search another learned potential relaxed 76 starts. DFT relaxed 16 structures: the lowest of those, and at other charges its own lowest, and some for their likeness to the crystal's best. The perfect crystal was searched likewise, with 10 in DFT.", "known_errors": "This kind of calculation missed its small check against measurements. In Si, r²SCAN binds neutral O 44% and neutral B 90% more strongly than measured, and neutral Au 53% more weakly, though measurements average over sites. A weaker check of sites, mostly against images of nitride alloys, passed with 9 of 10: in eight cases in GaN, AlN and diamond (four from one experiment) r²SCAN puts the solute on the observed side of the core, as its size alone would, and in GaN it picks the dislocation that gathers more Al, but not the one that gathers more Mg. Binding energies in other hosts, and the charge levels, are unchecked. In 15 repeats, a cell with 1.8 times the atoms changed r²SCAN's binding by 0.025 eV (3%) on average, and by up to 0.08 eV (20%) for a charged dopant in GaAs. In 5, a longer line changed it by 0.016 eV (1%) on average. In 29 random cases, two searches from different seeds, one twice as wide and neither with exchanges of atoms, gave main values within 0.05 eV in 25. For a vacancy and an interstitial in SiC they differed by 0.6 and 0.7 eV (19 and 66%). In 6 cases the energy at some charge differed by over 0.1 eV, so the other charges and the levels are less sure. On 67 bindings in 14 semiconductors, r²SCAN in VASP differed by 0.024 eV (2%) on average, and at most by 0.18 eV (43%), for Cu in InP. That leaves out five in which VASP ended in another spin state, and those in which it gave no value. In 58 tests of r²SCAN, PBEsol and RPBE on small cells, these settings gave forces within 0.5% of those at 600 eV with the default cores.", "doubts": ["A charged defect's binding here includes the electrostatic potential of a charged line, which depends on the distance to the other core, and in a real crystal on its screening.", "Some of these results are doubtful; see the notes after them."], "charge": {"at_the_core": 1, "in_the_perfect_crystal": 1}, "binding_energy_eV": {"r²SCAN": 2.34, "HSE06": 2.24, "dielectric-dependent r²SCAN hybrid": 2.39}, "agreement": "All find attraction. They span 0.15 eV, or 6% of their mean size.", "by_charge": {"+3": {"r²SCAN at the core": "2 Al at 1.65–1.66 Å, 0.0 μB, but not stable while the clean core is neutral, so the core itself may hold these carriers", "r²SCAN in the perfect crystal": "not calculated"}, "+2": {"r²SCAN at the core": "2 Al at 1.66 Å, 1.0 μB, but not stable while the clean core is neutral, so the core itself may hold these carriers", "r²SCAN in the perfect crystal": "not calculated"}, "+1": {"r²SCAN at the core": "2 Al at 1.66–1.67 Å, 0.0 μB", "r²SCAN in the perfect crystal": "1 P at 1.43 Å, 0.0 μB", "binding_eV": {"r²SCAN": 2.34, "HSE06": 2.24}}, "0": {"r²SCAN at the core": "2 Al at 1.84–1.85 Å, 1.0 μB, but not stable while the clean core is neutral, so the core itself may hold these carriers", "r²SCAN in the perfect crystal": "2 Al + 1 P at 2.00–2.09 Å, 1.0 μB"}, "−1": {"r²SCAN at the core": "2 Al at 1.82–1.92 Å, 0.0 μB, but not stable while the clean core is neutral, so the core itself may hold these carriers", "r²SCAN in the perfect crystal": "2 Al at 1.92–1.93 Å, 0.0 μB"}}, "charge_levels": {"about": "Transitions between the charges that count, in eV above the perfect crystal's valence edge, so with no shallow, hydrogen-like ones. HSE06 has only the charges that r²SCAN makes stable, or nearly so, in or near its gap, at the core or in the crystal. The core's are given only within the window in which the clean core stays neutral, as judged by the clean array's bands and by opening a bond to trap two carriers. Here it's narrowed by a deeper trap, which separate runs found by relaxing a guest's charged form without the guest.", "r²SCAN": {"crystal's_gap": 1.92, "in_the_perfect_crystal": {"+1/−1": 1.09}, "window": [1.04, 1.85], "at_the_core": "none found", "binding_eV_with_the_Fermi_level_at_the_window's_ends": [2.34, 0.83]}, "HSE06": {"crystal's_gap": 2.28, "in_the_perfect_crystal": {"+1/−1": 1.38}, "window": [1.26, 2.28], "at_the_core": "none found", "binding_eV_with_the_Fermi_level_at_the_window's_ends": [2.24, 0.44]}}, "by_place": {"about": "r²SCAN's binding at each unlike place that it relaxed, with the charge +1 there and in the perfect crystal.", "columns": ["x from the core's middle (Å)", "y", "the clean site's volume (% over the crystal's)", "nearest atoms", "binding (eV)"], "rows": [[0.1, 0.6, 0.6, "2 Al at 1.66–1.67 Å", 2.34], [1.0, 0.2, 2.4, "1 P at 1.45 Å", 0.78], [-0.7, 0.1, 2.0, "1 P at 1.45 Å", 0.77], [-1.5, -5.0, 2.6, "2 Al at 1.79–1.88 Å", 0.43]]}, "structures_in_r²SCAN": {"about": "Of the main states. Atoms are given in Å from the guest, with z along the line, and at the core y normal to {111}. The crystal's nearest neighbours are 2.37 Å apart. An interstitial's clean site is the six nearest atoms of the clean cell. A Löwdin charge depends on its basis, and suits only a comparison of the two places.", "clean_core": {"period_ang": 7.75, "in_7.75_ang_of_line": {"rings_of_3_4_5_or_7_atoms": {"5": 3}, "atoms_without_their_four_usual_neighbours": {"Al bonded to 1 Al and 3 P": 2}}, "shortest_and_longest_bonds_ang": {"Al–P": [2.32, 2.46], "Al–Al": [2.59, 2.59]}, "least_and_greatest_bond_angle_deg": [87, 127]}, "at_the_core": {"ang_from_the_core's_middle": 0.6, "side": "the extra half-plane's (compressed)", "clean_site's_Voronoi_volume_percent_over_the_crystal's": 0.6, "electron's_potential_energy_at_the_clean_site_over_the_far_atoms'_eV": 0.56, "nearest_atoms": "2 Al at 1.66–1.67 Å", "host_atoms_that_moved_over_0.3_bonds": 0, "Lowdin_charge_e": -0.23, "moment_added_to_the_cell_muB": 0.0, "charge_correction_eV": 0.08, "atoms": ["H 0.00 0.00 0.00", "Al 0.05 -0.02 1.66", "Al -0.04 -0.01 -1.66", "P -2.10 -1.09 -1.62", "P 2.11 -1.09 1.60", "P 0.00 2.29 -1.91", "P 0.04 2.28 2.00", "Al -3.15 -0.27 0.35", "P -1.95 -1.04 2.30", "P 1.95 -1.05 -2.31", "Al 3.17 -0.27 -0.36", "Al -1.09 3.02 0.07", "P -3.25 2.11 0.22", "P 3.30 2.11 -0.15", "Al -1.75 -3.42 -1.24", "Al 1.77 -3.44 1.19", "Al 2.27 2.97 1.82", "P -0.52 -4.13 0.77", "Al 2.25 2.97 -2.06"]}, "in_the_perfect_crystal": {"nearest_atoms": "1 P at 1.43 Å", "host_atoms_that_moved_over_0.3_bonds": 0, "Lowdin_charge_e": -0.05, "moment_added_to_the_cell_muB": 0.0, "charge_correction_eV": 0.08, "atoms": ["H 0.00 0.00 0.00", "P 0.00 1.43 0.00", "Al 0.00 -1.87 0.00", "Al -1.17 1.93 -2.02", "Al -1.17 1.93 2.03", "Al 2.35 1.93 0.00", "P -2.29 -2.15 0.00", "P 1.15 -2.15 -1.99", "P 1.15 -2.15 1.99", "P -3.36 1.06 -1.93", "P -3.36 1.06 1.94", "P 0.01 1.06 -3.88", "P 0.01 1.06 3.88", "P 3.36 1.06 -1.94", "P 3.36 1.06 1.95", "Al -3.36 -1.32 -1.97", "Al -0.02 -1.32 -3.89", "Al -3.36 -1.32 1.97", "Al -0.02 -1.32 3.90", "Al 3.39 -1.32 -1.93", "Al 3.39 -1.32 1.93"]}}, "notes_on_the_results": {"doubts": ["In HSE06 the clean cell would itself take up charge at that Fermi level, so the neutral line isn't the true reference there."]}, "run_times": ["r²SCAN relaxation of the host alone in the dipole's cell, with a search for lower electronic states, in our DFT code (576 atoms): 26 s on one H100.", "a search of a defect's sites and shapes, with the learned potential PET-MAD, 2 runs (576 atoms): 450 to 644 s each on 16 vCPUs (AMD EPYC 9755).", "r²SCAN relaxation of the defect in the dipole's cell, with a search for lower electronic states, in our DFT code, 16 runs (577 atoms): 27 to 68 s each on one H100.", "relaxations with a learned potential, and not DFT, 10 runs (577 atoms): 12 to 25 s each on one shared H100.", "r²SCAN relaxation of the host after the guest has left, in the dipole's cell, with a search for lower electronic states, in our DFT code (576 atoms): 35 s on one H100.", "HSE06 single point of the defect in the dipole's cell, with a search for lower electronic states, in our DFT code, 4 runs (577 atoms): 46 to 52 s each on one H100.", "HSE06 single point of the host alone in the dipole's cell, with a search for lower electronic states, in our DFT code (576 atoms): 45 s on one H100.", "r²SCAN relaxation of carriers that the clean core traps, in the dipole's cell, with a search for lower electronic states, in our DFT code, 2 runs (576 atoms): 24 to 43 s each on one H100.", "HSE06 single point of carriers that the clean core traps, in the dipole's cell, with a search for lower electronic states, in our DFT code (576 atoms): 45 s on one H100.", "dielectric-dependent r²SCAN hybrid single point of the defect in the dipole's cell, with a search for lower electronic states, in our DFT code (577 atoms): 68 s on one H100.", "dielectric-dependent r²SCAN hybrid single point of the host alone in the dipole's cell, with a search for lower electronic states, in our DFT code (576 atoms): 65 s on one H100.", "r²SCAN relaxation of the host alone in the perfect supercell, with a search for lower electronic states, in our DFT code (576 atoms): 24 s on one H100.", "r²SCAN relaxation of the defect in the perfect supercell, with a search for lower electronic states, in our DFT code, 10 runs (577 atoms): 27 to 68 s each on one H100.", "HSE06 single point of the defect in the perfect supercell, with a search for lower electronic states, in our DFT code, 2 runs (577 atoms): 47 to 48 s each on one H100.", "HSE06 single point of the host alone in the perfect supercell, with a search for lower electronic states, in our DFT code (576 atoms): 44 s on one H100.", "dielectric-dependent r²SCAN hybrid single point of the defect in the perfect supercell, with a search for lower electronic states, in our DFT code (577 atoms): 73 s on one H100.", "dielectric-dependent r²SCAN hybrid single point of the host alone in the perfect supercell, with a search for lower electronic states, in our DFT code (576 atoms): 68 s on one H100."]}